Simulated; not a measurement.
{"formula": "ZrCo4Zn", "space_group": "F-43m", "property": "magnetic moments under pressure", "method": {"name": "r²SCAN, from cells of slightly less and more volume with the shape and atoms relaxed, at 0 K", "program": "dft", "known_error": "In our tests of r²SCAN on three strongly magnetic metals, the net moment's fall with pressure was within 12% of the measured one in two of them, but three times too small in YFe₂, and in 29 crystals whose d ln m/d ln V was 1 or more, another meta-GGA found no magnetic order in half, and typically differed by a factor of two in the rest."}, "notes": ["The remaining notes are on the crystal's structure and ground state.", "r²SCAN puts the magnetic metals Cr, Fe and Co too low in energy beside many of their compounds, so one that has been made can seem unstable, most of all where that element is among its competing phases.", "r²SCAN can give a metal moments that are too large, or that the real one lacks, and can choose the wrong order."], "caution": "Some of these results are doubtful; see the notes after them.", "values": {"log_moment_slope_with_log_volume": 1.25, "hydrostatic_bulk_modulus_GPa": 164}, "structure": {"cell": {"a": 6.778}, "sites": [["Zr", "4a", 0, 0, 0], ["Co", "16e", 0.6252, 0.6252, 0.6252], ["Zn", "4c", 0.25, 0.25, 0.25]], "relaxed_in": "r²SCAN", "starting_structure": "a calculated one, made by putting other elements into a structure from the Materials Project or the Crystallography Open Database and relaxing it with the learned potential PET-OMat"}, "ground_state": {"method": "r²SCAN", "program": "dft", "energy_above_hull_meV_per_atom": 14, "magnetic_order": "ferromagnetic"}, "notes_on_the_results": {"notes": ["With 2% less and more volume (steps of 0.02 in ln V), and the shape and atoms relaxed, in the same magnetic order, the pressure changes by +3.40 and −3.14 GPa, which is a bulk modulus of 164 GPa.", "The integral of the spin density's size, which is 1.33 μB per atom, changes by −2.62% when squeezed and by +2.37% when stretched, so d ln m/d ln V is 1.25. The net moment changes by −0.143 and +0.125 μB per formula unit.", "Its elastic constants didn't settle whether the structure is mechanically stable, and these results are for it with its symmetry kept."]}, "run_times": {"this_property": ["r²SCAN relaxation in a fixed cell, 3 runs (6 atoms, 11×11×11 k-mesh, spin-polarised, 3 steps): 11 to 12 s each on 16 vCPUs (AMD EPYC), summing to 34 s."]}}